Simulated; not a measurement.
{"formula": "Ba3MgAg2", "space_group": "P4/mmm", "property": "electric field gradients and quadrupole couplings", "method": {"name": "r²SCAN", "program": "dft", "known_error": "In our tests on 74 crystals, 83 quadrupole couplings of various elements lay typically 10% from the measured ones, and within 25% four times in five, though small ones can be far off."}, "notes": ["The gradients are for atoms at rest. Vzz is the tensor's principal value of largest size. A coupling is the size of eQVzz/h, for the isotope's tabulated quadrupole moment Q (Stone, IAEA, INDC(NDS)-0833, 2021). A site's number counts its element's sites in the structure's order."], "caution": "Some of these results are doubtful; see the notes after them.", "values": {"sites": {"Ba1": {"Vzz_1e21_V_per_m2": 1.48, "asymmetry": 0.0, "isotope": "137Ba", "quadrupole_coupling_size_MHz": 8.47, "highest_NQR_line_MHz": 4.23}, "Ba2": {"Vzz_1e21_V_per_m2": -1.58, "asymmetry": 0.0, "isotope": "137Ba", "quadrupole_coupling_size_MHz": 9.0, "highest_NQR_line_MHz": 4.5}, "Mg": {"Vzz_1e21_V_per_m2": -0.23, "asymmetry": 0.0, "Vzz_axis": "along c", "isotope": "25Mg", "quadrupole_coupling_size_MHz": 1.09, "highest_NQR_line_MHz": 0.327}, "Ag": {"Vzz_1e21_V_per_m2": -0.88, "asymmetry": 0.0}}}, "structure": {"cell": {"a": 4.113, "c": 12.94}, "sites": [["Ba", "1a", 0, 0, 0], ["Ba", "2g", 0, 0, 0.3116], ["Mg", "1d", 0.5, 0.5, 0.5], ["Ag", "2h", 0.5, 0.5, 0.1591]], "relaxed_in": "r²SCAN", "starting_structure": "a calculated one from the Alexandria database"}, "ground_state": {"method": "r²SCAN", "program": "dft", "energy_above_hull_meV_per_atom": 42, "magnetic_order": "none"}, "notes_on_the_results": {"notes": ["At Mg, a coarser mesh of k-points changes the gradient by 7%.", "At Ba1, Ba2 and Ag, a coarser mesh of k-points may change the gradient by up to a quarter, or by 0.04 × 10²¹ V/m² where it is small."]}, "run_times": {"this_property": ["r²SCAN single point with electric field gradients (6 atoms, 1,800 k-points): 11 s on 16 vCPUs (AMD EPYC).", "r²SCAN single point with electric field gradients (6 atoms, 864 k-points): 23 s on 4 vCPUs (AMD EPYC).", "Together these used 4.5 vCPU-minutes."]}}